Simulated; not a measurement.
{"formula": "Cs2MgCd2Te4", "space_group": "C2/m", "property": "electric field gradients and quadrupole couplings", "method": {"name": "r²SCAN+rVV10", "program": "dft", "known_error": "In our tests on 74 crystals, 83 quadrupole couplings of various elements lay typically 10% from the measured ones, and within 25% four times in five, though small ones can be far off."}, "notes": ["The gradients are for atoms at rest. Vzz is the tensor's principal value of largest size. A coupling is the size of eQVzz/h, for the isotope's tabulated quadrupole moment Q (Stone, IAEA, INDC(NDS)-0833, 2021). A site's number counts its element's sites in the structure's order.", "Spin–orbit coupling is left out, which can move the gradients at and beside Te. In our tests it moved some heavy elements' by next to nothing, and Bi's in Bi₂Se₃ by over half.", "The remaining notes are on the crystal's structure and ground state.", "The gap in r²SCAN+rVV10 is typically 20 to 30% too narrow, by our tests.", "With spin–orbit coupling a gap in r²SCAN+rVV10 is usually too narrow, so it needn't be nearer the real one than the gap without."], "structure": {"cell": {"a": 17.427, "b": 4.454, "c": 8.757, "beta": 107.32}, "sites": [["Cs", "4i", 0.1239, 0, 0.552], ["Mg", "2a", 0, 0, 0], ["Cd", "4i", 0.3298, 0, 0.0251], ["Te", "4i", 0.2047, 0, 0.1879], ["Te", "4i", 0.4882, 0, 0.2182]], "relaxed_in": "r²SCAN+rVV10", "starting_structure": "a calculated one from the Alexandria database"}, "values": {"sites": {"Cs": {"Vzz_1e21_V_per_m2": -3.44, "asymmetry": 0.57, "isotope": "133Cs", "quadrupole_coupling_size_MHz": 0.285, "highest_NQR_line_MHz": 0.059}, "Mg": {"Vzz_1e21_V_per_m2": 2.28, "asymmetry": 0.13, "Vzz_axis": "at 88° to its shortest bond (to Te)", "isotope": "25Mg", "quadrupole_coupling_size_MHz": 11.0, "highest_NQR_line_MHz": 3.28}, "Cd": {"Vzz_1e21_V_per_m2": -5.06, "asymmetry": 0.26}, "Te1": {"Vzz_1e21_V_per_m2": -7.85, "asymmetry": 0.53}, "Te2": {"Vzz_1e21_V_per_m2": 20.0, "asymmetry": 0.72}}}, "ground_state": {"method": "r²SCAN+rVV10", "program": "dft", "energy_above_hull_meV_per_atom": 38, "magnetic_order": "none"}, "run_times": {"this_property": ["r²SCAN+rVV10 single point with electric field gradients (9 atoms, 135 k-points): 14 s on 16 vCPUs (Intel Xeon)."]}}